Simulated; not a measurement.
{"formula": "Tl3BSe3", "space_group": "P2_1/m", "property": "electric field gradients and quadrupole couplings", "method": {"name": "r²SCAN+rVV10", "program": "dft", "known_error": "In our tests on 74 crystals, 83 quadrupole couplings of various elements lay typically 10% from the measured ones, and within 25% four times in five, though small ones can be far off."}, "notes": ["The gradients are for atoms at rest. Vzz is the tensor's principal value of largest size. A coupling is the size of eQVzz/h, for the isotope's tabulated quadrupole moment Q (Stone, IAEA, INDC(NDS)-0833, 2021). A site's number counts its element's sites in the structure's order.", "Spin–orbit coupling is left out, which can move the gradients at and beside Tl. In our tests it moved some heavy elements' by next to nothing, and Bi's in Bi₂Se₃ by over half.", "We haven't compared a gradient at Tl1 and Tl2 with measurement, so the known error doesn't cover it.", "The remaining notes are on the crystal's structure and ground state.", "Without spin–orbit coupling, a narrow gap in r²SCAN+rVV10 of a compound of Sb, Te, Hg or Tl can be too wide as well as too narrow.", "With spin–orbit coupling a gap in r²SCAN+rVV10 is usually too narrow, so it needn't be nearer the real one than the gap without."], "caution": "Some of these results are doubtful; see the notes after them.", "structure": {"cell": {"a": 5.546, "b": 10.098, "c": 6.832, "beta": 97.01}, "sites": [["Tl", "2e", 0.1921, 0.25, 0.0201], ["Tl", "4f", 0.2679, 0.5571, 0.6672], ["B", "2e", 0.6071, 0.25, 0.7389], ["Se", "2e", 0.3106, 0.25, 0.5519], ["Se", "4f", 0.2456, 0.5822, 0.1669]], "relaxed_in": "r²SCAN+rVV10", "starting_structure": "a measured one from the Crystallography Open Database"}, "values": {"sites": {"Tl1": {"Vzz_1e21_V_per_m2": -13.8, "asymmetry": 0.77}, "Tl2": {"Vzz_1e21_V_per_m2": -8.19, "asymmetry": 0.76}, "B": {"Vzz_1e21_V_per_m2": 2.21, "asymmetry": 0.0, "Vzz_axis": "at 89° to its shortest bond (to Se)", "isotope": "11B", "quadrupole_coupling_size_MHz": 2.16, "highest_NQR_line_MHz": 1.08}, "Se1": {"Vzz_1e21_V_per_m2": -12.8, "asymmetry": 0.98}, "Se2": {"Vzz_1e21_V_per_m2": 14.0, "asymmetry": 0.45}}}, "ground_state": {"method": "r²SCAN+rVV10", "program": "dft", "energy_above_hull_meV_per_atom": 0, "magnetic_order": "none"}, "notes_on_the_results": {"notes": ["By Löwdin's projections, B's p orbital along the axis of Vzz holds 0.63 electrons, and the two across it 0.84 each on average. These counts move charge from anions to cations, so they compare only between sites with like neighbours, and to about 0.03 electron. In our tests such counts followed large changes of a gradient, but not always those of about 10%.", "Where the asymmetry is near 1, Vzz's sign and axis say little."]}, "run_times": {"this_property": ["r²SCAN+rVV10 single point with electric field gradients (14 atoms, 108 k-points): 14 s on 16 vCPUs (AMD EPYC).", "r²SCAN+rVV10 single point (14 atoms, 108 k-points): 18 s on 16 vCPUs (AMD EPYC).", "Together these used 8.5 vCPU-minutes."]}}